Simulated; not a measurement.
{"material": "amorphous Ta₀.₆Sc₀.₄O₂.₁ on 4H-SiC", "family": "amorphous insulators on GaN and silicon carbide", "design": {"channel": "4H-SiC", "host": "Ta", "guest": "Sc", "share": 0.4, "nitrogen": 0}, "what": "one periodic stack of amorphous Ta₀.₆Sc₀.₄O₂.₁ and 4H-SiC(0001), with two interfaces", "formula": "Sc12Ta18C120H24O75Si120", "method": "Quenched from the melt with the learned potential PET-MAD, and partly relaxed in r²SCAN with the channel's inner planes held. The barriers use this stack's line-up, HSE06 edges for the channel, and dielectric-dependent PBE0 edges for the vibrating glass. The channel is two mirrored halves, whose backs are capped with hydrogen and face each other across a gap.", "check_against_measurements": {"summary": "Barriers for holes were compared with 18 photoemission values from three groups, mostly of simple oxides on GaN. A change of insulator within one group's values was 0.63 eV off, against 1.03 eV for predicting no change, but among the metal oxides alone it was hardly better than predicting no change. Barriers for electrons failed the same check (1.6 eV off, no better than no change), and oxynitrides, the interface's own dipole and the other properties are unchecked.", "properties": {"barrier for holes": {"bar": "missed, with an error in a change of 0.63 eV, where 0.5 was allowed and predicting no change gives 1.03", "least_change_taken_as_resolved": "0.65 eV"}}, "failed": {"barrier for electrons": "an error in a change of 1.63 eV, against a bar of 0.50 and 1.60 for predicting no change"}}, "known_limit": "Against 12 measured cases on GaN and SiC, ten of this method's conduction edges were within about 0.8 eV, as often high as low. MgO's was about 3 eV too low, and that of an oxide of Al and Ti 1.5 eV too high. So a change in the barrier for electrons between insulators was no better than predicting none.", "caveats": ["By our own rule, a cell is partly crystallised if its cations' strongest Bragg peak is over half a perfect crystal's. Glassy ones have 0.15 to 0.4 of it, and some lie between.", "The hybrid's gaps of these glasses can miss those of real films by about 2 eV either way. Silica's is 9.9 eV against a measured 8.9 (Afanas'ev and Stesmans, 2000), and MgO's barriers on GaN are 2.3 eV for holes and 0.1 for electrons, against a measured 1.2 and 2.8 (Supardan and colleagues, 2019)."], "quench_ps": 13.8, "partly_crystallised": false, "strongest_bragg_peak_of_the_cations": 0.264, "barriers_ev": {"electrons": 0.637, "holes": 2.112}, "r2scan_gap_at_one_k_point_ev": 2.357, "largest_force_left_ev_angstrom": 0.084, "structure_from_learned_potential": {"lattice_angstrom": [[9.228, 5.328, 0.0], [-9.228, 5.328, 0.0], [0.0, 0.0, 45.741]], "sites_fractional": [["Si", 0.9977, 0.4988, 0.6004], ["Si", 0.1663, 0.8349, 0.5991], ["Si", 0.0002, 0.0027, 0.5985], ["Si", 0.1655, 0.3309, 0.5982], ["Si", 0.3339, 0.6752, 0.598], ["Si", 0.3297, 0.1667, 0.599], ["Si", 0.5015, 0.5005, 0.5996], ["Si", 0.6704, 0.8347, 0.5985], ["Si", 0.4974, 0.0005, 0.6001], ["Si", 0.6674, 0.3331, 0.5994], ["Si", 0.8316, 0.6615, 0.5992], ["Si", 0.8314, 0.1644, 0.5995], ["C", 0.1645, 0.6669, 0.5855], ["C", 0.333, 0.0015, 0.5854], ["C", 0.1659, 0.1665, 0.5846], ["C", 0.3327, 0.5031, 0.5864], ["C", 0.5029, 0.8372, 0.5855], ["C", 0.4991, 0.3327, 0.5859], ["C", 0.6669, 0.6662, 0.5856], ["C", 0.8345, 0.0011, 0.5847], ["C", 0.6652, 0.1654, 0.5861], ["C", 0.8325, 0.4978, 0.585], ["C", 0.9976, 0.8334, 0.5858], ["C", 0.999, 0.3322, 0.5862], ["Si", 0.1658, 0.6664, 0.5442], ["Si", 0.3335, 0.0005, 0.5442], ["Si", 0.1664, 0.1663, 0.5436], ["Si", 0.3332, 0.5007, 0.5444], ["Si", 0.5006, 0.8344, 0.544], ["Si", 0.5, 0.3332, 0.5444], ["Si", 0.6668, 0.6664, 0.5442], ["Si", 0.8336, 0.0002, 0.5438], ["Si", 0.6662, 0.1663, 0.5445], ["Si", 0.8332, 0.4995, 0.5441], ["Si", 0.9994, 0.8333, 0.5444], ["Si", 0.9995, 0.3331, 0.5444], ["C", 0.1667, 0.5, 0.5304], ["C", 0.3333, 0.8333, 0.5304], ["C", 0.1667, 1.0, 0.5304], ["C", 0.3333, 0.3333, 0.5304], ["C", 0.5, 0.6667, 0.5304], ["C", 0.5, 0.1667, 0.5304], ["C", 0.6667, 0.5, 0.5304], ["C", 0.8333, 0.8333, 0.5304], ["C", 0.6667, 1.0, 0.5304], ["C", 0.8333, 0.3333, 0.5304], ["C", 0.0, 0.6667, 0.5304], ["C", 0.0, 0.1667, 0.5304], ["Si", 0.1667, 0.5, 0.489], ["Si", 0.3333, 0.8333, 0.489], ["Si", 0.1667, 1.0, 0.489], ["Si", 0.3333, 0.3333, 0.489], ["Si", 0.5, 0.6667, 0.489], ["Si", 0.5, 0.1667, 0.489], ["Si", 0.6667, 0.5, 0.489], ["Si", 0.8333, 0.8333, 0.489], ["Si", 0.6667, 1.0, 0.489], ["Si", 0.8333, 0.3333, 0.489], ["Si", 0.0, 0.6667, 0.489], ["Si", 0.0, 0.1667, 0.489], ["C", 0.1667, 0.6667, 0.4752], ["C", 0.3333, 0.0, 0.4752], ["C", 0.1667, 0.1667, 0.4752], ["C", 0.3333, 0.5, 0.4752], ["C", 0.5, 0.8333, 0.4752], ["C", 0.5, 0.3333, 0.4752], ["C", 0.6667, 0.6667, 0.4752], ["C", 0.8333, 0.0, 0.4752], ["C", 0.6667, 0.1667, 0.4752], ["C", 0.8333, 0.5, 0.4752], ["C", 0.0, 0.8333, 0.4752], ["C", 0.0, 0.3333, 0.4752], ["Si", 0.1667, 0.6667, 0.434], ["Si", 0.3333, 0.0, 0.434], ["Si", 0.1667, 0.1667, 0.434], ["Si", 0.3333, 0.5, 0.434], ["Si", 0.5, 0.8333, 0.434], ["Si", 0.5, 0.3333, 0.434], ["Si", 0.6667, 0.6667, 0.434], ["Si", 0.8333, 0.0, 0.434], ["Si", 0.6667, 0.1667, 0.434], ["Si", 0.8333, 0.5, 0.434], ["Si", 0.0, 0.8333, 0.434], ["Si", 0.0, 0.3333, 0.434], ["C", 1.0, 0.5, 0.4203], ["C", 0.1667, 0.8333, 0.4203], ["C", 0.0, 0.0, 0.4203], ["C", 0.1667, 0.3333, 0.4203], ["C", 0.3333, 0.6667, 0.4203], ["C", 0.3333, 0.1667, 0.4203], ["C", 0.5, 0.5, 0.4203], ["C", 0.6667, 0.8333, 0.4203], ["C", 0.5, 1.0, 0.4203], ["C", 0.6667, 0.3333, 0.4203], ["C", 0.8333, 0.6667, 0.4203], ["C", 0.8333, 0.1667, 0.4203], ["Si", 1.0, 0.5, 0.3789], ["Si", 0.1667, 0.8333, 0.3789], ["Si", 0.0, 0.0, 0.3789], ["Si", 0.1667, 0.3333, 0.3789], ["Si", 0.3333, 0.6667, 0.3789], ["Si", 0.3333, 0.1667, 0.3789], ["Si", 0.5, 0.5, 0.3789], ["Si", 0.6667, 0.8333, 0.3789], ["Si", 0.5, 1.0, 0.3789], ["Si", 0.6667, 0.3333, 0.3789], ["Si", 0.8333, 0.6667, 0.3789], ["Si", 0.8333, 0.1667, 0.3789], ["C", 0.1667, 0.6667, 0.3651], ["C", 0.3333, 0.0, 0.3651], ["C", 0.1667, 0.1667, 0.3651], ["C", 0.3333, 0.5, 0.3651], ["C", 0.5, 0.8333, 0.3651], ["C", 0.5, 0.3333, 0.3651], ["C", 0.6667, 0.6667, 0.3651], ["C", 0.8333, 0.0, 0.3651], ["C", 0.6667, 0.1667, 0.3651], ["C", 0.8333, 0.5, 0.3651], ["C", 0.0, 0.8333, 0.3651], ["C", 0.0, 0.3333, 0.3651], ["H", 0.1667, 0.6667, 0.3418], ["H", 0.3333, 0.0, 0.3418], ["H", 0.1667, 0.1667, 0.3418], ["H", 0.3333, 0.5, 0.3418], ["H", 0.5, 0.8333, 0.3418], ["H", 0.5, 0.3333, 0.3418], ["H", 0.6667, 0.6667, 0.3418], ["H", 0.8333, 0.0, 0.3418], ["H", 0.6667, 0.1667, 0.3418], ["H", 0.8333, 0.5, 0.3418], ["H", 0.0, 0.8333, 0.3418], ["H", 0.0, 0.3333, 0.3418], ["Si", 0.0013, 0.5048, 0.0013], ["Si", 0.1664, 0.832, 0.9985], ["Si", 0.0069, 0.0039, 0.0], ["Si", 0.1686, 0.3355, 1.0], ["Si", 0.3317, 0.6692, 0.9992], ["Si", 0.3391, 0.1721, 0.9984], ["Si", 0.5051, 0.505, 0.9994], ["Si", 0.6648, 0.8374, 0.9997], ["Si", 0.5061, 0.0064, 0.998], ["Si", 0.672, 0.3446, 0.9998], ["Si", 0.834, 0.6715, 0.0017], ["Si", 0.8373, 0.1708, 0.001], ["C", 0.1682, 0.6696, 0.0142], ["C", 0.3358, 0.0016, 0.0115], ["C", 0.1716, 0.1705, 0.0136], ["C", 0.3358, 0.5028, 0.0126], ["C", 0.4995, 0.8379, 0.0133], ["C", 0.5032, 0.3384, 0.0137], ["C", 0.6666, 0.6721, 0.0142], ["C", 0.8359, 0.002, 0.0132], ["C", 0.6703, 0.173, 0.0127], ["C", 0.8357, 0.5051, 0.0149], ["C", 0.0039, 0.8373, 0.0136], ["C", 0.0024, 0.3367, 0.0139], ["Si", 0.1672, 0.6676, 0.0551], ["Si", 0.3338, 0.9999, 0.054], ["Si", 0.1679, 0.1674, 0.0548], ["Si", 0.3339, 0.5003, 0.0545], ["Si", 0.4995, 0.8343, 0.0546], ["Si", 0.5003, 0.3343, 0.0548], ["Si", 0.6661, 0.6675, 0.0552], ["Si", 0.8337, 0.9999, 0.0549], ["Si", 0.6669, 0.1676, 0.0547], ["Si", 0.8334, 0.5005, 0.0555], ["Si", 0.0012, 0.8343, 0.0549], ["Si", 0.0004, 0.3338, 0.0552], ["C", 0.1667, 0.5, 0.0687], ["C", 0.3333, 0.8333, 0.0687], ["C", 0.1667, 1.0, 0.0687], ["C", 0.3333, 0.3333, 0.0687], ["C", 0.5, 0.6667, 0.0687], ["C", 0.5, 0.1667, 0.0687], ["C", 0.6667, 0.5, 0.0687], ["C", 0.8333, 0.8333, 0.0687], ["C", 0.6667, 1.0, 0.0687], ["C", 0.8333, 0.3333, 0.0687], ["C", 0.0, 0.6667, 0.0687], ["C", 0.0, 0.1667, 0.0687], ["Si", 0.1667, 0.5, 0.1101], ["Si", 0.3333, 0.8333, 0.1101], ["Si", 0.1667, 1.0, 0.1101], ["Si", 0.3333, 0.3333, 0.1101], ["Si", 0.5, 0.6667, 0.1101], ["Si", 0.5, 0.1667, 0.1101], ["Si", 0.6667, 0.5, 0.1101], ["Si", 0.8333, 0.8333, 0.1101], ["Si", 0.6667, 1.0, 0.1101], ["Si", 0.8333, 0.3333, 0.1101], ["Si", 0.0, 0.6667, 0.1101], ["Si", 0.0, 0.1667, 0.1101], ["C", 0.1667, 0.6667, 0.1239], ["C", 0.3333, 0.0, 0.1239], ["C", 0.1667, 0.1667, 0.1239], ["C", 0.3333, 0.5, 0.1239], ["C", 0.5, 0.8333, 0.1239], ["C", 0.5, 0.3333, 0.1239], ["C", 0.6667, 0.6667, 0.1239], ["C", 0.8333, 0.0, 0.1239], ["C", 0.6667, 0.1667, 0.1239], ["C", 0.8333, 0.5, 0.1239], ["C", 0.0, 0.8333, 0.1239], ["C", 0.0, 0.3333, 0.1239], ["Si", 0.1667, 0.6667, 0.1651], ["Si", 0.3333, 0.0, 0.1651], ["Si", 0.1667, 0.1667, 0.1651], ["Si", 0.3333, 0.5, 0.1651], ["Si", 0.5, 0.8333, 0.1651], ["Si", 0.5, 0.3333, 0.1651], ["Si", 0.6667, 0.6667, 0.1651], ["Si", 0.8333, 0.0, 0.1651], ["Si", 0.6667, 0.1667, 0.1651], ["Si", 0.8333, 0.5, 0.1651], ["Si", 0.0, 0.8333, 0.1651], ["Si", 0.0, 0.3333, 0.1651], ["C", 1.0, 0.5, 0.1788], ["C", 0.1667, 0.8333, 0.1788], ["C", 0.0, 0.0, 0.1788], ["C", 0.1667, 0.3333, 0.1788], ["C", 0.3333, 0.6667, 0.1788], ["C", 0.3333, 0.1667, 0.1788], ["C", 0.5, 0.5, 0.1788], ["C", 0.6667, 0.8333, 0.1788], ["C", 0.5, 1.0, 0.1788], ["C", 0.6667, 0.3333, 0.1788], ["C", 0.8333, 0.6667, 0.1788], ["C", 0.8333, 0.1667, 0.1788], ["Si", 1.0, 0.5, 0.2202], ["Si", 0.1667, 0.8333, 0.2202], ["Si", 0.0, 0.0, 0.2202], ["Si", 0.1667, 0.3333, 0.2202], ["Si", 0.3333, 0.6667, 0.2202], ["Si", 0.3333, 0.1667, 0.2202], ["Si", 0.5, 0.5, 0.2202], ["Si", 0.6667, 0.8333, 0.2202], ["Si", 0.5, 1.0, 0.2202], ["Si", 0.6667, 0.3333, 0.2202], ["Si", 0.8333, 0.6667, 0.2202], ["Si", 0.8333, 0.1667, 0.2202], ["C", 0.1667, 0.6667, 0.234], ["C", 0.3333, 0.0, 0.234], ["C", 0.1667, 0.1667, 0.234], ["C", 0.3333, 0.5, 0.234], ["C", 0.5, 0.8333, 0.234], ["C", 0.5, 0.3333, 0.234], ["C", 0.6667, 0.6667, 0.234], ["C", 0.8333, 0.0, 0.234], ["C", 0.6667, 0.1667, 0.234], ["C", 0.8333, 0.5, 0.234], ["C", 0.0, 0.8333, 0.234], ["C", 0.0, 0.3333, 0.234], ["H", 0.1667, 0.6667, 0.2574], ["H", 0.3333, 0.0, 0.2574], ["H", 0.1667, 0.1667, 0.2574], ["H", 0.3333, 0.5, 0.2574], ["H", 0.5, 0.8333, 0.2574], ["H", 0.5, 0.3333, 0.2574], ["H", 0.6667, 0.6667, 0.2574], ["H", 0.8333, 0.0, 0.2574], ["H", 0.6667, 0.1667, 0.2574], ["H", 0.8333, 0.5, 0.2574], ["H", 0.0, 0.8333, 0.2574], ["H", 0.0, 0.3333, 0.2574], ["O", 0.0468, 0.48, 0.913], ["Ta", 0.5757, 0.3686, 0.7269], ["Ta", 0.6995, 0.5499, 0.9342], ["O", 0.8344, 0.9909, 0.9229], ["Sc", 0.4921, 0.188, 0.6609], ["Sc", 0.7399, 0.8679, 0.7964], ["O", 0.6436, 0.8416, 0.964], ["Sc", 0.4508, 0.833, 0.8183], ["O", 0.1476, 0.8072, 0.9628], ["O", 0.4075, 0.0102, 0.6895], ["O", 0.5129, 0.4987, 0.7252], ["Ta", 0.7891, 0.9941, 0.6635], ["O", 0.9908, 0.3211, 0.7867], ["O", 0.6452, 0.6648, 0.914], ["O", 0.4925, 0.9851, 0.8505], ["O", 0.1772, 0.3228, 0.6343], ["O", 0.2104, 0.9928, 0.8507], ["O", 0.0128, 0.5831, 0.7625], ["O", 0.1177, 0.9879, 0.6865], ["O", 0.6668, 0.3283, 0.6353], ["Ta", 0.9474, 0.9086, 0.7218], ["O", 0.5231, 0.5215, 0.963], ["O", 0.8293, 0.8602, 0.6872], ["O", 0.2419, 0.3777, 0.6862], ["O", 0.2859, 0.6324, 0.7967], ["O", 0.2163, 0.3836, 0.756], ["O", 0.3444, 0.6967, 0.6344], ["O", 0.3601, 0.5518, 0.9014], ["O", 0.7354, 0.1762, 0.9113], ["Sc", 0.4744, 0.659, 0.9385], ["O", 0.3161, 0.9139, 0.8008], ["O", 0.6483, 0.3498, 0.6908], ["Sc", 0.5556, 0.707, 0.8722], ["O", 0.6505, 0.5856, 0.8595], ["O", 0.8227, 0.6679, 0.9669], ["O", 0.836, 0.6509, 0.6349], ["O", 0.6405, 0.9856, 0.7947], ["O", 0.7134, 0.6771, 0.7802], ["Ta", 0.4052, 0.0779, 0.8647], ["O", 0.3264, 0.665, 0.9638], ["Ta", 0.6678, 0.9967, 0.9322], ["O", 0.1658, 0.8394, 0.6343], ["O", 0.9579, 0.4659, 0.7024], ["O", 0.9207, 0.0536, 0.8043], ["O", 0.9217, 0.7375, 0.7399], ["O", 0.8457, 0.1634, 0.9642], ["O", 0.1467, 0.3168, 0.9642], ["O", 0.826, 0.4296, 0.8745], ["O", 0.5359, 0.0296, 0.9614], ["O", 0.2006, 0.1131, 0.7918], ["Sc", 0.3314, 0.5085, 0.7204], ["O", 0.4386, 0.1848, 0.7422], ["O", 0.0058, 0.0131, 0.6352], ["Ta", 0.0628, 0.6475, 0.7184], ["O", 0.3508, 0.2208, 0.6888], ["O", 0.2005, 0.8653, 0.7325], ["Ta", 0.9991, 0.1584, 0.9416], ["O", 0.8224, 0.1434, 0.6351], ["Ta", 0.0625, 0.6493, 0.9343], ["Sc", 0.8495, 0.4839, 0.6655], ["O", 0.2104, 0.7412, 0.9043], ["Sc", 0.8202, 0.1638, 0.8101], ["O", 0.5967, 0.382, 0.9115], ["Sc", 0.0668, 0.1658, 0.7713], ["Ta", 0.1723, 0.9482, 0.8099], ["O", 0.4277, 0.6772, 0.6862], ["O", 0.7241, 0.4437, 0.7537], ["Ta", 0.1686, 0.1894, 0.6672], ["O", 0.9537, 0.6847, 0.6875], ["O", 0.3565, 0.1804, 0.9633], ["Sc", 0.3479, 0.5247, 0.6538], ["O", 0.5442, 0.8447, 0.9085], ["O", 0.0836, 0.4382, 0.8601], ["O", 0.4969, 0.5015, 0.6351], ["O", 0.8647, 0.971, 0.7485], ["O", 0.3186, 0.1684, 0.6353], ["O", 0.2208, 0.7366, 0.6866], ["O", 0.9995, 0.5123, 0.9659], ["Ta", 0.2864, 0.0478, 0.7174], ["O", 0.0217, 0.0191, 0.964], ["Ta", 0.1454, 0.5069, 0.7726], ["Ta", 0.9118, 0.3066, 0.8845], ["O", 0.2199, 0.6055, 0.7342], ["Ta", 0.6926, 0.4457, 0.8516], ["Ta", 0.2228, 0.5878, 0.8841], ["O", 0.9915, 0.7837, 0.8013], ["Ta", 0.4028, 0.8338, 0.6706], ["O", 0.8951, 0.6283, 0.9175], ["O", 0.516, 0.268, 0.8488], ["O", 0.0337, 0.2349, 0.9037], ["O", 0.6225, 0.9614, 0.6817], ["O", 0.1309, 0.0812, 0.7353], ["O", 0.9869, 0.4907, 0.6355], ["Sc", 0.9994, 0.825, 0.6556], ["O", 0.674, 0.3636, 0.9641], ["O", 0.687, 0.8479, 0.6342], ["O", 0.828, 0.1893, 0.8527], ["O", 0.4082, 0.0712, 0.904], ["Sc", 0.5141, 0.204, 0.9377], ["O", 0.3604, 0.698, 0.8554], ["O", 0.6157, 0.7928, 0.8325], ["Ta", 0.8431, 0.615, 0.7791], ["O", 0.9828, 0.1381, 0.6818], ["O", 0.4813, 0.9969, 0.6362], ["O", 0.7794, 0.4886, 0.8141]]}, "structure_after_r2scan": {"lattice_angstrom": [[9.228, 5.328, 0.0], [-9.228, 5.328, 0.0], [0.0, 0.0, 45.741]], "sites_fractional": [["Si", 0.996, 0.4967, 0.6006], ["Si", 0.1668, 0.8326, 0.5992], ["Si", 0.9995, 0.0011, 0.5983], ["Si", 0.1645, 0.3294, 0.5981], ["Si", 0.3327, 0.6724, 0.5982], ["Si", 0.3293, 0.1653, 0.5991], ["Si", 0.5012, 0.4991, 0.5996], ["Si", 0.6701, 0.8325, 0.5987], ["Si", 0.4962, 0.9987, 0.6003], ["Si", 0.6657, 0.3313, 0.5993], ["Si", 0.8305, 0.6599, 0.5992], ["Si", 0.8294, 0.1614, 0.5999], ["C", 0.1638, 0.6646, 0.5856], ["C", 0.3323, 0.0, 0.5855], ["C", 0.1655, 0.1653, 0.5846], ["C", 0.3322, 0.5014, 0.5864], ["C", 0.5022, 0.8351, 0.586], ["C", 0.4982, 0.3314, 0.5858], ["C", 0.6664, 0.6647, 0.5855], ["C", 0.8333, 0.9992, 0.5848], ["C", 0.6643, 0.1639, 0.5862], ["C", 0.8314, 0.4964, 0.5851], ["C", 0.9979, 0.8318, 0.5861], ["C", 0.9974, 0.3302, 0.5865], ["Si", 0.1656, 0.6659, 0.5443], ["Si", 0.3334, 0.0003, 0.5443], ["Si", 0.1664, 0.1661, 0.5437], ["Si", 0.3331, 0.5005, 0.5444], ["Si", 0.5007, 0.8342, 0.5443], ["Si", 0.4998, 0.3329, 0.5444], ["Si", 0.6668, 0.6661, 0.5442], ["Si", 0.8334, 0.9999, 0.5439], ["Si", 0.666, 0.1659, 0.5445], ["Si", 0.8329, 0.4992, 0.5442], ["Si", 0.9994, 0.8329, 0.5444], ["Si", 0.9991, 0.3326, 0.5446], ["C", 0.1667, 0.5, 0.5304], ["C", 0.3333, 0.8333, 0.5304], ["C", 0.1667, 1.0, 0.5304], ["C", 0.3333, 0.3333, 0.5304], ["C", 0.5, 0.6667, 0.5304], ["C", 0.5, 0.1667, 0.5304], ["C", 0.6667, 0.5, 0.5304], ["C", 0.8333, 0.8333, 0.5304], ["C", 0.6667, 1.0, 0.5304], ["C", 0.8333, 0.3333, 0.5304], ["C", 0.0, 0.6667, 0.5304], ["C", 0.0, 0.1667, 0.5304], ["Si", 0.1667, 0.5, 0.489], ["Si", 0.3333, 0.8333, 0.489], ["Si", 0.1667, 1.0, 0.489], ["Si", 0.3333, 0.3333, 0.489], ["Si", 0.5, 0.6667, 0.489], ["Si", 0.5, 0.1667, 0.489], ["Si", 0.6667, 0.5, 0.489], ["Si", 0.8333, 0.8333, 0.489], ["Si", 0.6667, 1.0, 0.489], ["Si", 0.8333, 0.3333, 0.489], ["Si", 0.0, 0.6667, 0.489], ["Si", 0.0, 0.1667, 0.489], ["C", 0.1667, 0.6667, 0.4752], ["C", 0.3333, 0.0, 0.4752], ["C", 0.1667, 0.1667, 0.4752], ["C", 0.3333, 0.5, 0.4752], ["C", 0.5, 0.8333, 0.4752], ["C", 0.5, 0.3333, 0.4752], ["C", 0.6667, 0.6667, 0.4752], ["C", 0.8333, 0.0, 0.4752], ["C", 0.6667, 0.1667, 0.4752], ["C", 0.8333, 0.5, 0.4752], ["C", 0.0, 0.8333, 0.4752], ["C", 0.0, 0.3333, 0.4752], ["Si", 0.1667, 0.6667, 0.434], ["Si", 0.3333, 0.0, 0.434], ["Si", 0.1667, 0.1667, 0.434], ["Si", 0.3333, 0.5, 0.434], ["Si", 0.5, 0.8333, 0.434], ["Si", 0.5, 0.3333, 0.434], ["Si", 0.6667, 0.6667, 0.434], ["Si", 0.8333, 0.0, 0.434], ["Si", 0.6667, 0.1667, 0.434], ["Si", 0.8333, 0.5, 0.434], ["Si", 0.0, 0.8333, 0.434], ["Si", 0.0, 0.3333, 0.434], ["C", 1.0, 0.5, 0.4203], ["C", 0.1667, 0.8333, 0.4203], ["C", 0.0, 0.0, 0.4203], ["C", 0.1667, 0.3333, 0.4203], ["C", 0.3333, 0.6667, 0.4203], ["C", 0.3333, 0.1667, 0.4203], ["C", 0.5, 0.5, 0.4203], ["C", 0.6667, 0.8333, 0.4203], ["C", 0.5, 1.0, 0.4203], ["C", 0.6667, 0.3333, 0.4203], ["C", 0.8333, 0.6667, 0.4203], ["C", 0.8333, 0.1667, 0.4203], ["Si", 1.0, 0.5, 0.3789], ["Si", 0.1667, 0.8333, 0.3789], ["Si", 0.0, 0.0, 0.3789], ["Si", 0.1667, 0.3333, 0.3789], ["Si", 0.3333, 0.6667, 0.3789], ["Si", 0.3333, 0.1667, 0.3789], ["Si", 0.5, 0.5, 0.3789], ["Si", 0.6667, 0.8333, 0.3789], ["Si", 0.5, 1.0, 0.3789], ["Si", 0.6667, 0.3333, 0.3789], ["Si", 0.8333, 0.6667, 0.3789], ["Si", 0.8333, 0.1667, 0.3789], ["C", 0.1667, 0.6667, 0.3651], ["C", 0.3333, 0.0, 0.3651], ["C", 0.1667, 0.1667, 0.3651], ["C", 0.3333, 0.5, 0.3651], ["C", 0.5, 0.8333, 0.3651], ["C", 0.5, 0.3333, 0.3651], ["C", 0.6667, 0.6667, 0.3651], ["C", 0.8333, 0.0, 0.3651], ["C", 0.6667, 0.1667, 0.3651], ["C", 0.8333, 0.5, 0.3651], ["C", 0.0, 0.8333, 0.3651], ["C", 0.0, 0.3333, 0.3651], ["H", 0.1667, 0.6667, 0.3418], ["H", 0.3333, 0.0, 0.3418], ["H", 0.1667, 0.1667, 0.3418], ["H", 0.3333, 0.5, 0.3418], ["H", 0.5, 0.8333, 0.3418], ["H", 0.5, 0.3333, 0.3418], ["H", 0.6667, 0.6667, 0.3418], ["H", 0.8333, 0.0, 0.3418], ["H", 0.6667, 0.1667, 0.3418], ["H", 0.8333, 0.5, 0.3418], ["H", 0.0, 0.8333, 0.3418], ["H", 0.0, 0.3333, 0.3418], ["Si", 0.9998, 0.5014, 0.0013], ["Si", 0.1644, 0.8283, 0.9983], ["Si", 0.0054, 0.0009, 0.0004], ["Si", 0.1669, 0.3325, 0.0002], ["Si", 0.3306, 0.6663, 0.9994], ["Si", 0.3375, 0.1688, 0.9983], ["Si", 0.5036, 0.5014, 0.9997], ["Si", 0.663, 0.8334, 0.0001], ["Si", 0.5047, 0.0032, 0.9982], ["Si", 0.6701, 0.3408, 0.9998], ["Si", 0.8323, 0.6683, 0.0016], ["Si", 0.8362, 0.1679, 0.0011], ["C", 0.1669, 0.6667, 0.0141], ["C", 0.3341, 0.9985, 0.0113], ["C", 0.1707, 0.168, 0.0136], ["C", 0.3346, 0.5, 0.0126], ["C", 0.4983, 0.8352, 0.0134], ["C", 0.5016, 0.335, 0.0136], ["C", 0.6656, 0.6691, 0.0142], ["C", 0.8345, 0.9992, 0.0132], ["C", 0.6693, 0.1704, 0.0126], ["C", 0.8344, 0.5022, 0.0147], ["C", 0.0022, 0.8342, 0.0134], ["C", 0.0011, 0.3342, 0.014], ["Si", 0.167, 0.6671, 0.055], ["Si", 0.3333, 0.9991, 0.0539], ["Si", 0.168, 0.167, 0.0548], ["Si", 0.3336, 0.4997, 0.0545], ["Si", 0.4991, 0.8338, 0.0547], ["Si", 0.5, 0.3337, 0.0548], ["Si", 0.666, 0.667, 0.0552], ["Si", 0.8333, 0.9993, 0.0549], ["Si", 0.6669, 0.1674, 0.0546], ["Si", 0.8331, 0.5, 0.0554], ["Si", 0.0008, 0.8336, 0.0549], ["Si", 0.0001, 0.3334, 0.0552], ["C", 0.1667, 0.5, 0.0687], ["C", 0.3333, 0.8333, 0.0687], ["C", 0.1667, 1.0, 0.0687], ["C", 0.3333, 0.3333, 0.0687], ["C", 0.5, 0.6667, 0.0687], ["C", 0.5, 0.1667, 0.0687], ["C", 0.6667, 0.5, 0.0687], ["C", 0.8333, 0.8333, 0.0687], ["C", 0.6667, 1.0, 0.0687], ["C", 0.8333, 0.3333, 0.0687], ["C", 0.0, 0.6667, 0.0687], ["C", 0.0, 0.1667, 0.0687], ["Si", 0.1667, 0.5, 0.1101], ["Si", 0.3333, 0.8333, 0.1101], ["Si", 0.1667, 1.0, 0.1101], ["Si", 0.3333, 0.3333, 0.1101], ["Si", 0.5, 0.6667, 0.1101], ["Si", 0.5, 0.1667, 0.1101], ["Si", 0.6667, 0.5, 0.1101], ["Si", 0.8333, 0.8333, 0.1101], ["Si", 0.6667, 1.0, 0.1101], ["Si", 0.8333, 0.3333, 0.1101], ["Si", 0.0, 0.6667, 0.1101], ["Si", 0.0, 0.1667, 0.1101], ["C", 0.1667, 0.6667, 0.1239], ["C", 0.3333, 0.0, 0.1239], ["C", 0.1667, 0.1667, 0.1239], ["C", 0.3333, 0.5, 0.1239], ["C", 0.5, 0.8333, 0.1239], ["C", 0.5, 0.3333, 0.1239], ["C", 0.6667, 0.6667, 0.1239], ["C", 0.8333, 0.0, 0.1239], ["C", 0.6667, 0.1667, 0.1239], ["C", 0.8333, 0.5, 0.1239], ["C", 0.0, 0.8333, 0.1239], ["C", 0.0, 0.3333, 0.1239], ["Si", 0.1667, 0.6667, 0.1651], ["Si", 0.3333, 0.0, 0.1651], ["Si", 0.1667, 0.1667, 0.1651], ["Si", 0.3333, 0.5, 0.1651], ["Si", 0.5, 0.8333, 0.1651], ["Si", 0.5, 0.3333, 0.1651], ["Si", 0.6667, 0.6667, 0.1651], ["Si", 0.8333, 0.0, 0.1651], ["Si", 0.6667, 0.1667, 0.1651], ["Si", 0.8333, 0.5, 0.1651], ["Si", 0.0, 0.8333, 0.1651], ["Si", 0.0, 0.3333, 0.1651], ["C", 1.0, 0.5, 0.1788], ["C", 0.1667, 0.8333, 0.1788], ["C", 0.0, 0.0, 0.1788], ["C", 0.1667, 0.3333, 0.1788], ["C", 0.3333, 0.6667, 0.1788], ["C", 0.3333, 0.1667, 0.1788], ["C", 0.5, 0.5, 0.1788], ["C", 0.6667, 0.8333, 0.1788], ["C", 0.5, 1.0, 0.1788], ["C", 0.6667, 0.3333, 0.1788], ["C", 0.8333, 0.6667, 0.1788], ["C", 0.8333, 0.1667, 0.1788], ["Si", 1.0, 0.5, 0.2202], ["Si", 0.1667, 0.8333, 0.2202], ["Si", 0.0, 0.0, 0.2202], ["Si", 0.1667, 0.3333, 0.2202], ["Si", 0.3333, 0.6667, 0.2202], ["Si", 0.3333, 0.1667, 0.2202], ["Si", 0.5, 0.5, 0.2202], ["Si", 0.6667, 0.8333, 0.2202], ["Si", 0.5, 1.0, 0.2202], ["Si", 0.6667, 0.3333, 0.2202], ["Si", 0.8333, 0.6667, 0.2202], ["Si", 0.8333, 0.1667, 0.2202], ["C", 0.1667, 0.6667, 0.234], ["C", 0.3333, 0.0, 0.234], ["C", 0.1667, 0.1667, 0.234], ["C", 0.3333, 0.5, 0.234], ["C", 0.5, 0.8333, 0.234], ["C", 0.5, 0.3333, 0.234], ["C", 0.6667, 0.6667, 0.234], ["C", 0.8333, 0.0, 0.234], ["C", 0.6667, 0.1667, 0.234], ["C", 0.8333, 0.5, 0.234], ["C", 0.0, 0.8333, 0.234], ["C", 0.0, 0.3333, 0.234], ["H", 0.1667, 0.6667, 0.2574], ["H", 0.3333, 0.0, 0.2574], ["H", 0.1667, 0.1667, 0.2574], ["H", 0.3333, 0.5, 0.2574], ["H", 0.5, 0.8333, 0.2574], ["H", 0.5, 0.3333, 0.2574], ["H", 0.6667, 0.6667, 0.2574], ["H", 0.8333, 0.0, 0.2574], ["H", 0.6667, 0.1667, 0.2574], ["H", 0.8333, 0.5, 0.2574], ["H", 0.0, 0.8333, 0.2574], ["H", 0.0, 0.3333, 0.2574], ["O", 0.0425, 0.4671, 0.9131], ["Ta", 0.564, 0.3513, 0.7266], ["Ta", 0.696, 0.5386, 0.9348], ["O", 0.8312, 0.9817, 0.9238], ["Sc", 0.4912, 0.1802, 0.6608], ["Sc", 0.7372, 0.8403, 0.796], ["O", 0.6395, 0.8335, 0.9642], ["Sc", 0.4453, 0.8069, 0.8178], ["O", 0.1436, 0.7991, 0.9626], ["O", 0.3985, 0.9979, 0.6907], ["O", 0.5084, 0.4874, 0.7268], ["Ta", 0.7856, 0.9867, 0.6639], ["O", 0.9799, 0.2897, 0.7866], ["O", 0.6416, 0.6527, 0.9142], ["O", 0.4892, 0.9634, 0.8493], ["O", 0.1771, 0.3224, 0.6342], ["O", 0.1996, 0.9571, 0.8499], ["O", 0.9982, 0.5495, 0.7635], ["O", 0.1242, 0.9903, 0.6835], ["O", 0.6628, 0.3265, 0.6352], ["Ta", 0.9522, 0.8699, 0.7221], ["O", 0.5204, 0.5142, 0.9633], ["O", 0.8364, 0.8647, 0.6891], ["O", 0.2447, 0.3726, 0.6865], ["O", 0.2765, 0.5999, 0.7972], ["O", 0.2064, 0.3616, 0.7546], ["O", 0.3407, 0.6899, 0.6349], ["O", 0.3541, 0.5368, 0.9025], ["O", 0.7325, 0.1659, 0.9115], ["Sc", 0.4713, 0.6497, 0.9391], ["O", 0.3019, 0.8776, 0.7995], ["O", 0.6445, 0.3396, 0.691], ["Sc", 0.5502, 0.6896, 0.8726], ["O", 0.6332, 0.5588, 0.8601], ["O", 0.8188, 0.6618, 0.9666], ["O", 0.8349, 0.6502, 0.635], ["O", 0.6337, 0.9539, 0.7935], ["O", 0.6954, 0.6396, 0.7825], ["Ta", 0.3934, 0.0453, 0.865], ["O", 0.325, 0.66, 0.9639], ["Ta", 0.6642, 0.9854, 0.9323], ["O", 0.1684, 0.8341, 0.6345], ["O", 0.941, 0.4573, 0.701], ["O", 0.9118, 0.0289, 0.8053], ["O", 0.8921, 0.6816, 0.7405], ["O", 0.8451, 0.1583, 0.9643], ["O", 0.1446, 0.3126, 0.9643], ["O", 0.8218, 0.4138, 0.8749], ["O", 0.534, 0.0239, 0.9615], ["O", 0.1834, 0.0724, 0.7902], ["Sc", 0.3287, 0.4997, 0.721], ["O", 0.4266, 0.1678, 0.7429], ["O", 0.0051, 0.0101, 0.6349], ["Ta", 0.0487, 0.6274, 0.72], ["O", 0.3552, 0.2186, 0.6903], ["O", 0.1489, 0.8539, 0.73], ["Ta", 0.9981, 0.1524, 0.9422], ["O", 0.8164, 0.1356, 0.6354], ["Ta", 0.0607, 0.6404, 0.9343], ["Sc", 0.8396, 0.4838, 0.6641], ["O", 0.2062, 0.7276, 0.9034], ["Sc", 0.8079, 0.1353, 0.8101], ["O", 0.5971, 0.372, 0.9104], ["Sc", 0.0541, 0.1342, 0.7708], ["Ta", 0.1584, 0.911, 0.8094], ["O", 0.4219, 0.6707, 0.6871], ["O", 0.703, 0.4053, 0.7552], ["Ta", 0.1633, 0.1851, 0.6667], ["O", 0.952, 0.6922, 0.6889], ["O", 0.3552, 0.1751, 0.9631], ["Sc", 0.3481, 0.5193, 0.654], ["O", 0.5408, 0.8327, 0.9087], ["O", 0.0795, 0.4208, 0.8602], ["O", 0.498, 0.5009, 0.6351], ["O", 0.8685, 0.92, 0.7519], ["O", 0.3197, 0.1668, 0.6356], ["O", 0.2131, 0.7248, 0.6883], ["O", 0.997, 0.5045, 0.9658], ["Ta", 0.2792, 0.0456, 0.7163], ["O", 0.021, 0.0141, 0.9643], ["Ta", 0.134, 0.4774, 0.773], ["Ta", 0.9064, 0.2914, 0.8841], ["O", 0.2064, 0.5874, 0.735], ["Ta", 0.6731, 0.4161, 0.8544], ["Ta", 0.2173, 0.5705, 0.8845], ["O", 0.9757, 0.7466, 0.8018], ["Ta", 0.392, 0.8225, 0.671], ["O", 0.8913, 0.6163, 0.9178], ["O", 0.4978, 0.2373, 0.8505], ["O", 0.028, 0.2202, 0.9035], ["O", 0.6169, 0.9521, 0.6816], ["O", 0.1187, 0.0739, 0.7323], ["O", 0.9828, 0.49, 0.6358], ["Sc", 0.0026, 0.8241, 0.6549], ["O", 0.6693, 0.3572, 0.9638], ["O", 0.6898, 0.8411, 0.6345], ["O", 0.8216, 0.1712, 0.8526], ["O", 0.4064, 0.0522, 0.9043], ["Sc", 0.5101, 0.1927, 0.9374], ["O", 0.3558, 0.6788, 0.8556], ["O", 0.612, 0.7725, 0.8329], ["Ta", 0.822, 0.5748, 0.7808], ["O", 0.9816, 0.1412, 0.6799], ["O", 0.479, 0.9944, 0.6367], ["O", 0.7577, 0.4524, 0.8163]]}, "definitions": "The barrier for holes is the channel's valence edge less the insulator's, and that for electrons is the insulator's conduction edge less the channel's. By our own rule, the glass's valence edge passes over one filled level for every 20 anions, which in oxides usually puts it 0.2 to 0.7 eV under the highest, and with nitrogen can put it further. Its conduction edge passes over up to as many empty levels that are spread over fewer than ten atoms.", "run_times": ["r²SCAN and HSE06 on the channel's crystal (8 atoms): 8 s on 16 vCPUs (Intel Xeon).", "melt, quench and vibrations of the glass with PET-MAD, 6 runs (99 atoms): 2,067 to 2,148 s each on 4 vCPUs (AMD EPYC).", "r²SCAN relaxation of the glass in the DFT code, 6 runs (99 atoms): 135 to 538 s each on 16 vCPUs (AMD EPYC, Intel Xeon).", "levels of the glass in the DFT code, once with HSE06 and twice with dielectric-dependent PBE0, 6 runs (99 atoms): 218 to 419 s each on 16 vCPUs (AMD EPYC).", "melt and quench of the insulator on the channel with PET-MAD, 10 runs (273 atoms): 641 to 1,778 s each on 16 vCPUs (AMD EPYC, Intel Xeon).", "r²SCAN relaxation of the stack in the DFT code, 10 runs (369 atoms): 207 to 399 s each on 16 vCPUs (AMD EPYC, Intel Xeon)."]}